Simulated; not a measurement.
{"series": "H₂S splitting across Si–C in amorphous films", "what_changes": "the film", "about": "These values are gathered from the members' own records, and the series may have further members that aren't given here. A pair of members is compared in the methods that have both. The methods disagree on it if two put it in opposite orders, each by more than any stated margin, and it's otherwise too close to tell if one is within that margin. Signs are counted likewise. A percentage is null where the mean size is within the margin. Agreement between methods doesn't show that they're right.", "quantities": [{"quantity": "the lowest top over the free gas, in eV", "methods_and_checks": ["Plane-wave PAW DFT in VASP 6.6.1, at Γ, in periodic amorphous cells with no surface, which a learned potential quenched or annealed and DFT relaxed. The learned potential PET-MAD searched the bonds, and r²SCAN+rVV10 repeated a few. The other methods are single points at its structures. A molecule H–Y splits across a bond M–X, to give M–Y and X–H. It reacts, with no second one to help it, and energies have no zero-point term. A top is a path's highest saddle, and its barrier counts from the lowest minimum found before it, inside the film. A lowest value is among the few bonds that DFT repeated, and a typical one is a mean over about three near the potential's median. Energies over the free gas include the strain of making room in a cell of fixed volume, which a surface would spare, and which can outweigh the bonds' own energies in a dense film or for a large molecule. At a metal, Y usually ends among several cations, of which M is only one and needn't be the nearest, so a film's different bonds can give much the same products. In a silicate X may have no second Si, so that the reaction there cuts no bridge between two Si. These reactions missed our thin check against measurements: the lowest energies of reaction were about 1.1 eV (530%) too low, the measured ones lay between our lowest and typical ones, and one of three orders was wrong. In small molecules all four functionals put such tops about 0.2 eV (15%) under CCSD(T)'s, so their agreement doesn't bound the error. A typical value is also unsure by about 0.2 eV (11 to 27%), from the choice of bonds. In films with a metal, a harder search moved values by up to 0.4 eV (about half their size), and a large molecule's typical ones by far more."], "members": [{"member": "amorphous SiOCN with 11% H", "note": "With the gas taken from the path's start, the film relaxes to a form 0.72 eV over its first, so energies over the bare film may be too high by as much, and the barrier off by as much.", "r²SCAN+rVV10": 1.19, "r²SCAN": 1.52, "rev-vdW-DF2": 1.32, "PBE0-D3(BJ)": 1.14}, {"member": "amorphous silicon oxycarbide with 9% C and no H", "r²SCAN+rVV10": 1.52, "r²SCAN": 1.88, "rev-vdW-DF2": 1.46, "PBE0-D3(BJ)": 1.49}, {"member": "hydrogenated amorphous silicon carbide (SiC:H) with 42% H", "r²SCAN+rVV10": 1.35, "r²SCAN": 1.71, "rev-vdW-DF2": 1.34, "PBE0-D3(BJ)": 1.23}, {"member": "hydrogenated amorphous silicon carbonitride (SiCN:H) with 39% H", "note": "The path's stretches weren't all joined by saddles' own descents, so it may have a further hump.", "r²SCAN+rVV10": 0.63, "r²SCAN": 0.94, "rev-vdW-DF2": 0.61, "PBE0-D3(BJ)": 0.6}, {"member": "organosilicate glass (SiCOH) with CH₂ as a quarter of its bridges", "r²SCAN+rVV10": 1.77, "r²SCAN": 2.06, "rev-vdW-DF2": 1.74}]}, {"quantity": "the barrier at the bond with the lowest top, in eV", "methods_and_checks": ["Plane-wave PAW DFT in VASP 6.6.1, at Γ, in periodic amorphous cells with no surface, which a learned potential quenched or annealed and DFT relaxed. The learned potential PET-MAD searched the bonds, and r²SCAN+rVV10 repeated a few. The other methods are single points at its structures. A molecule H–Y splits across a bond M–X, to give M–Y and X–H. It reacts, with no second one to help it, and energies have no zero-point term. A top is a path's highest saddle, and its barrier counts from the lowest minimum found before it, inside the film. A lowest value is among the few bonds that DFT repeated, and a typical one is a mean over about three near the potential's median. Energies over the free gas include the strain of making room in a cell of fixed volume, which a surface would spare, and which can outweigh the bonds' own energies in a dense film or for a large molecule. At a metal, Y usually ends among several cations, of which M is only one and needn't be the nearest, so a film's different bonds can give much the same products. In a silicate X may have no second Si, so that the reaction there cuts no bridge between two Si. These reactions missed our thin check against measurements: the lowest energies of reaction were about 1.1 eV (530%) too low, the measured ones lay between our lowest and typical ones, and one of three orders was wrong. In small molecules all four functionals put such tops about 0.2 eV (15%) under CCSD(T)'s, so their agreement doesn't bound the error. A typical value is also unsure by about 0.2 eV (11 to 27%), from the choice of bonds. In films with a metal, a harder search moved values by up to 0.4 eV (about half their size), and a large molecule's typical ones by far more."], "members": [{"member": "amorphous SiOCN with 11% H", "note": "With the gas taken from the path's start, the film relaxes to a form 0.72 eV over its first, so energies over the bare film may be too high by as much, and the barrier off by as much.", "r²SCAN+rVV10": 1.83, "r²SCAN": 1.83, "rev-vdW-DF2": 1.95, "PBE0-D3(BJ)": 1.81}, {"member": "amorphous silicon oxycarbide with 9% C and no H", "r²SCAN+rVV10": 1.98, "r²SCAN": 2.04, "rev-vdW-DF2": 1.91, "PBE0-D3(BJ)": 1.98}, {"member": "hydrogenated amorphous silicon carbide (SiC:H) with 42% H", "r²SCAN+rVV10": 1.3, "r²SCAN": 1.32, "rev-vdW-DF2": 1.21, "PBE0-D3(BJ)": 1.31}, {"member": "hydrogenated amorphous silicon carbonitride (SiCN:H) with 39% H", "note": "The path's stretches weren't all joined by saddles' own descents, so it may have a further hump.", "r²SCAN+rVV10": 1.1, "r²SCAN": 1.12, "rev-vdW-DF2": 1.09, "PBE0-D3(BJ)": 1.12}, {"member": "organosilicate glass (SiCOH) with CH₂ as a quarter of its bridges", "r²SCAN+rVV10": 2.36, "r²SCAN": 2.36, "rev-vdW-DF2": 2.31, "PBE0-D3(BJ)": 2.4}], "agreement": {"margin": 0.1, "all methods": {"on_each_member's_sign": {"agree": 5, "disagree": 0}, "on_each_pair's_order": {"agree": 9, "disagree": 0, "too_close_to_tell": 1}}, "r²SCAN against r²SCAN+rVV10": {"on_each_member's_sign": {"agree": 5, "disagree": 0}, "on_each_pair's_order": {"agree": 10, "disagree": 0}, "mean_difference": 0.02, "mean_absolute_difference_as_percent_of_the_mean_size": 1.2, "mean_absolute_difference_in_changes_between_members_as_percent_of_their_mean_size": 4.4}, "rev-vdW-DF2 against r²SCAN+rVV10": {"on_each_member's_sign": {"agree": 5, "disagree": 0}, "on_each_pair's_order": {"agree": 9, "disagree": 0, "too_close_to_tell": 1}, "mean_difference": -0.02, "mean_absolute_difference_as_percent_of_the_mean_size": 4.0, "mean_absolute_difference_in_changes_between_members_as_percent_of_their_mean_size": 15.0}, "PBE0-D3(BJ) against r²SCAN+rVV10": {"on_each_member's_sign": {"agree": 5, "disagree": 0}, "on_each_pair's_order": {"agree": 10, "disagree": 0}, "mean_difference": 0.01, "mean_absolute_difference_as_percent_of_the_mean_size": 1.1, "mean_absolute_difference_in_changes_between_members_as_percent_of_their_mean_size": 4.4}}}, {"quantity": "the lowest energy of reaction, in eV", "methods_and_checks": ["Plane-wave PAW DFT in VASP 6.6.1, at Γ, in periodic amorphous cells with no surface, which a learned potential quenched or annealed and DFT relaxed. The learned potential PET-MAD searched the bonds, and r²SCAN+rVV10 repeated a few. The other methods are single points at its structures. A molecule H–Y splits across a bond M–X, to give M–Y and X–H. It reacts, with no second one to help it, and energies have no zero-point term. A top is a path's highest saddle, and its barrier counts from the lowest minimum found before it, inside the film. A lowest value is among the few bonds that DFT repeated, and a typical one is a mean over about three near the potential's median. Energies over the free gas include the strain of making room in a cell of fixed volume, which a surface would spare, and which can outweigh the bonds' own energies in a dense film or for a large molecule. At a metal, Y usually ends among several cations, of which M is only one and needn't be the nearest, so a film's different bonds can give much the same products. In a silicate X may have no second Si, so that the reaction there cuts no bridge between two Si. These reactions missed our thin check against measurements: the lowest energies of reaction were about 1.1 eV (530%) too low, the measured ones lay between our lowest and typical ones, and one of three orders was wrong. In small molecules all four functionals put such tops about 0.2 eV (15%) under CCSD(T)'s, so their agreement doesn't bound the error. A typical value is also unsure by about 0.2 eV (11 to 27%), from the choice of bonds. In films with a metal, a harder search moved values by up to 0.4 eV (about half their size), and a large molecule's typical ones by far more."], "members": [{"member": "amorphous SiOCN with 11% H", "note": "With the gas taken from the path's start, the film relaxes to a form 0.72 eV over its first, so energies over the bare film may be too high by as much, and the barrier off by as much.", "r²SCAN+rVV10": -2.49, "r²SCAN": -2.16, "rev-vdW-DF2": -2.02, "PBE0-D3(BJ)": -2.7}, {"member": "amorphous silicon oxycarbide with 9% C and no H", "r²SCAN+rVV10": -2.01, "rev-vdW-DF2": -1.83, "PBE0-D3(BJ)": -2.04}, {"member": "hydrogenated amorphous silicon carbide (SiC:H) with 42% H", "r²SCAN+rVV10": -1.1, "r²SCAN": -0.71, "rev-vdW-DF2": -1.02, "PBE0-D3(BJ)": -1.21}, {"member": "hydrogenated amorphous silicon carbonitride (SiCN:H) with 39% H", "r²SCAN+rVV10": -1.71, "r²SCAN": -1.42, "rev-vdW-DF2": -1.59, "PBE0-D3(BJ)": -1.75}, {"member": "organosilicate glass (SiCOH) with CH₂ as a quarter of its bridges", "r²SCAN+rVV10": -0.64, "r²SCAN": -0.35, "rev-vdW-DF2": -0.62, "PBE0-D3(BJ)": -0.74}]}, {"quantity": "a typical top over the free gas, in eV", "methods_and_checks": ["Plane-wave PAW DFT in VASP 6.6.1, at Γ, in periodic amorphous cells with no surface, which a learned potential quenched or annealed and DFT relaxed. The learned potential PET-MAD searched the bonds, and r²SCAN+rVV10 repeated a few. The other methods are single points at its structures. A molecule H–Y splits across a bond M–X, to give M–Y and X–H. It reacts, with no second one to help it, and energies have no zero-point term. A top is a path's highest saddle, and its barrier counts from the lowest minimum found before it, inside the film. A lowest value is among the few bonds that DFT repeated, and a typical one is a mean over about three near the potential's median. Energies over the free gas include the strain of making room in a cell of fixed volume, which a surface would spare, and which can outweigh the bonds' own energies in a dense film or for a large molecule. At a metal, Y usually ends among several cations, of which M is only one and needn't be the nearest, so a film's different bonds can give much the same products. In a silicate X may have no second Si, so that the reaction there cuts no bridge between two Si. These reactions missed our thin check against measurements: the lowest energies of reaction were about 1.1 eV (530%) too low, the measured ones lay between our lowest and typical ones, and one of three orders was wrong. In small molecules all four functionals put such tops about 0.2 eV (15%) under CCSD(T)'s, so their agreement doesn't bound the error. A typical value is also unsure by about 0.2 eV (11 to 27%), from the choice of bonds. In films with a metal, a harder search moved values by up to 0.4 eV (about half their size), and a large molecule's typical ones by far more."], "members": [{"member": "amorphous SiOCN with 11% H", "note": "It's over 3 bonds. The potential found a path of this reaction's own at only 15 of 24 random bonds.", "r²SCAN+rVV10": 2.46, "r²SCAN": 2.82, "rev-vdW-DF2": 2.49, "PBE0-D3(BJ)": 2.4}, {"member": "amorphous silicon oxycarbide with 9% C and no H", "note": "It's over 3 bonds. The potential found a path of this reaction's own at only 15 of 24 random bonds.", "r²SCAN+rVV10": 2.69, "r²SCAN": 3.04, "rev-vdW-DF2": 2.66, "PBE0-D3(BJ)": 2.66}, {"member": "hydrogenated amorphous silicon carbide (SiC:H) with 42% H", "note": "It's over 3 bonds. The potential found a path of this reaction's own at only 12 of 24 random bonds.", "r²SCAN+rVV10": 3.17, "r²SCAN": 3.54, "rev-vdW-DF2": 3.03, "PBE0-D3(BJ)": 3.07}, {"member": "hydrogenated amorphous silicon carbonitride (SiCN:H) with 39% H", "note": "It's over 3 bonds. The potential found a path of this reaction's own at only 15 of 24 random bonds.", "r²SCAN+rVV10": 2.61, "r²SCAN": 2.97, "rev-vdW-DF2": 2.52, "PBE0-D3(BJ)": 2.49}, {"member": "organosilicate glass (SiCOH) with CH₂ as a quarter of its bridges", "note": "It's over 3 bonds.", "r²SCAN+rVV10": 2.43, "r²SCAN": 2.73, "rev-vdW-DF2": 2.44, "PBE0-D3(BJ)": 2.45}], "agreement": {"margin": 0.1, "all methods": {"on_each_member's_sign": {"agree": 5, "disagree": 0}, "on_each_pair's_order": {"agree": 6, "disagree": 0, "too_close_to_tell": 4}}, "r²SCAN against r²SCAN+rVV10": {"on_each_member's_sign": {"agree": 5, "disagree": 0}, "on_each_pair's_order": {"agree": 8, "disagree": 0, "too_close_to_tell": 2}, "mean_difference": 0.348, "mean_absolute_difference_as_percent_of_the_mean_size": 13.0, "mean_absolute_difference_in_changes_between_members_as_percent_of_their_mean_size": 8.8}, "rev-vdW-DF2 against r²SCAN+rVV10": {"on_each_member's_sign": {"agree": 5, "disagree": 0}, "on_each_pair's_order": {"agree": 6, "disagree": 0, "too_close_to_tell": 4}, "mean_difference": -0.044, "mean_absolute_difference_as_percent_of_the_mean_size": 2.2, "mean_absolute_difference_in_changes_between_members_as_percent_of_their_mean_size": 25.7}, "PBE0-D3(BJ) against r²SCAN+rVV10": {"on_each_member's_sign": {"agree": 5, "disagree": 0}, "on_each_pair's_order": {"agree": 6, "disagree": 0, "too_close_to_tell": 4}, "mean_difference": -0.058, "mean_absolute_difference_as_percent_of_the_mean_size": 2.5, "mean_absolute_difference_in_changes_between_members_as_percent_of_their_mean_size": 20.5}}}, {"quantity": "a typical barrier, in eV", "methods_and_checks": ["Plane-wave PAW DFT in VASP 6.6.1, at Γ, in periodic amorphous cells with no surface, which a learned potential quenched or annealed and DFT relaxed. The learned potential PET-MAD searched the bonds, and r²SCAN+rVV10 repeated a few. The other methods are single points at its structures. A molecule H–Y splits across a bond M–X, to give M–Y and X–H. It reacts, with no second one to help it, and energies have no zero-point term. A top is a path's highest saddle, and its barrier counts from the lowest minimum found before it, inside the film. A lowest value is among the few bonds that DFT repeated, and a typical one is a mean over about three near the potential's median. Energies over the free gas include the strain of making room in a cell of fixed volume, which a surface would spare, and which can outweigh the bonds' own energies in a dense film or for a large molecule. At a metal, Y usually ends among several cations, of which M is only one and needn't be the nearest, so a film's different bonds can give much the same products. In a silicate X may have no second Si, so that the reaction there cuts no bridge between two Si. These reactions missed our thin check against measurements: the lowest energies of reaction were about 1.1 eV (530%) too low, the measured ones lay between our lowest and typical ones, and one of three orders was wrong. In small molecules all four functionals put such tops about 0.2 eV (15%) under CCSD(T)'s, so their agreement doesn't bound the error. A typical value is also unsure by about 0.2 eV (11 to 27%), from the choice of bonds. In films with a metal, a harder search moved values by up to 0.4 eV (about half their size), and a large molecule's typical ones by far more."], "members": [{"member": "amorphous SiOCN with 11% H", "note": "It's over 3 bonds. The potential found a path of this reaction's own at only 15 of 24 random bonds.", "r²SCAN+rVV10": 2.67, "r²SCAN": 2.69, "rev-vdW-DF2": 2.65, "PBE0-D3(BJ)": 2.66}, {"member": "amorphous silicon oxycarbide with 9% C and no H", "note": "It's over 3 bonds. The potential found a path of this reaction's own at only 15 of 24 random bonds.", "r²SCAN+rVV10": 3.13, "r²SCAN": 3.19, "rev-vdW-DF2": 3.08, "PBE0-D3(BJ)": 3.14}, {"member": "hydrogenated amorphous silicon carbide (SiC:H) with 42% H", "note": "It's over 3 bonds. The potential found a path of this reaction's own at only 12 of 24 random bonds.", "r²SCAN+rVV10": 2.95, "r²SCAN": 2.97, "rev-vdW-DF2": 2.76, "PBE0-D3(BJ)": 3.01}, {"member": "hydrogenated amorphous silicon carbonitride (SiCN:H) with 39% H", "note": "It's over 3 bonds. The potential found a path of this reaction's own at only 15 of 24 random bonds.", "r²SCAN+rVV10": 2.15, "r²SCAN": 2.16, "rev-vdW-DF2": 2.05, "PBE0-D3(BJ)": 2.16}, {"member": "organosilicate glass (SiCOH) with CH₂ as a quarter of its bridges", "note": "It's over 3 bonds.", "r²SCAN+rVV10": 2.95, "r²SCAN": 2.97, "rev-vdW-DF2": 2.94, "PBE0-D3(BJ)": 3.0}], "agreement": {"margin": 0.1, "all methods": {"on_each_member's_sign": {"agree": 5, "disagree": 0}, "on_each_pair's_order": {"agree": 9, "disagree": 0, "too_close_to_tell": 1}}, "r²SCAN against r²SCAN+rVV10": {"on_each_member's_sign": {"agree": 5, "disagree": 0}, "on_each_pair's_order": {"agree": 9, "disagree": 0, "too_close_to_tell": 1}, "mean_difference": 0.026, "mean_absolute_difference_as_percent_of_the_mean_size": 0.9, "mean_absolute_difference_in_changes_between_members_as_percent_of_their_mean_size": 4.5}, "rev-vdW-DF2 against r²SCAN+rVV10": {"on_each_member's_sign": {"agree": 5, "disagree": 0}, "on_each_pair's_order": {"agree": 9, "disagree": 0, "too_close_to_tell": 1}, "mean_difference": -0.074, "mean_absolute_difference_as_percent_of_the_mean_size": 2.7, "mean_absolute_difference_in_changes_between_members_as_percent_of_their_mean_size": 19.6}, "PBE0-D3(BJ) against r²SCAN+rVV10": {"on_each_member's_sign": {"agree": 5, "disagree": 0}, "on_each_pair's_order": {"agree": 9, "disagree": 0, "too_close_to_tell": 1}, "mean_difference": 0.024, "mean_absolute_difference_as_percent_of_the_mean_size": 1.0, "mean_absolute_difference_in_changes_between_members_as_percent_of_their_mean_size": 8.0}}}, {"quantity": "a typical energy of reaction, in eV", "methods_and_checks": ["Plane-wave PAW DFT in VASP 6.6.1, at Γ, in periodic amorphous cells with no surface, which a learned potential quenched or annealed and DFT relaxed. The learned potential PET-MAD searched the bonds, and r²SCAN+rVV10 repeated a few. The other methods are single points at its structures. A molecule H–Y splits across a bond M–X, to give M–Y and X–H. It reacts, with no second one to help it, and energies have no zero-point term. A top is a path's highest saddle, and its barrier counts from the lowest minimum found before it, inside the film. A lowest value is among the few bonds that DFT repeated, and a typical one is a mean over about three near the potential's median. Energies over the free gas include the strain of making room in a cell of fixed volume, which a surface would spare, and which can outweigh the bonds' own energies in a dense film or for a large molecule. At a metal, Y usually ends among several cations, of which M is only one and needn't be the nearest, so a film's different bonds can give much the same products. In a silicate X may have no second Si, so that the reaction there cuts no bridge between two Si. These reactions missed our thin check against measurements: the lowest energies of reaction were about 1.1 eV (530%) too low, the measured ones lay between our lowest and typical ones, and one of three orders was wrong. In small molecules all four functionals put such tops about 0.2 eV (15%) under CCSD(T)'s, so their agreement doesn't bound the error. A typical value is also unsure by about 0.2 eV (11 to 27%), from the choice of bonds. In films with a metal, a harder search moved values by up to 0.4 eV (about half their size), and a large molecule's typical ones by far more."], "members": [{"member": "amorphous SiOCN with 11% H", "note": "It's over 3 bonds. The potential found a path of this reaction's own at only 15 of 24 random bonds.", "r²SCAN+rVV10": 0.69, "r²SCAN": 1.04, "rev-vdW-DF2": 0.81, "PBE0-D3(BJ)": 0.52}, {"member": "amorphous silicon oxycarbide with 9% C and no H", "note": "It's over 3 bonds. The potential found a path of this reaction's own at only 15 of 24 random bonds.", "r²SCAN": 1.44, "rev-vdW-DF2": 1.14, "PBE0-D3(BJ)": 1.03}, {"member": "hydrogenated amorphous silicon carbide (SiC:H) with 42% H", "note": "It's over 3 bonds. The potential found a path of this reaction's own at only 12 of 24 random bonds.", "r²SCAN": 2.16, "rev-vdW-DF2": 1.78, "PBE0-D3(BJ)": 1.6}, {"member": "hydrogenated amorphous silicon carbonitride (SiCN:H) with 39% H", "note": "It's over 3 bonds. The potential found a path of this reaction's own at only 15 of 24 random bonds.", "r²SCAN+rVV10": 1.34, "r²SCAN": 1.68, "rev-vdW-DF2": 1.33, "PBE0-D3(BJ)": 1.15}, {"member": "organosilicate glass (SiCOH) with CH₂ as a quarter of its bridges", "note": "It's over 3 bonds.", "r²SCAN+rVV10": 0.53, "r²SCAN": 0.83, "rev-vdW-DF2": 0.64, "PBE0-D3(BJ)": 0.48}]}]}